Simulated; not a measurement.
{"formula": "TlBi2Cl7", "space_group": "P-1", "property": "orbital make-up of the electronic states", "method": {"name": "r²SCAN+rVV10, with Löwdin's projections of the states", "program": "our DFT code", "known_error": "In our tests on 61 crystals, our DFT code and VASP agreed within 0.05 eV on a centre and 1 point on a share nine times in ten, but another choice of orbitals often changes a share by 10 to 60% of itself, and typically moves a centre by 0.1 eV, or by 0.3 for an early metal's d and 0.7 for a metal's p."}, "notes": ["Our DFT code projects the states on free atoms' orbitals, made orthogonal by Löwdin's method, and our own script averages over energy, so counts and shares are approximate.", "A shell's centre is the mean energy of the middle 80% of its filled states, over all its element's atoms, and its marks are the means around their 10% and 90% points. Its count includes its share of the bonds, so a formally empty shell has one too.", "Energies are from the valence-band top, and states are counted down to −17 eV. A shell may have gaps between its marks, so its centre is a mean and needn't be a level. Weight in a distant band can pull a mark far out, and the centre too.", "The shares of the highest filled and the lowest empty state are means over any states that are degenerate with them. Those within 0.3 eV can differ, since a flatter band nearby can outweigh that state.", "The rest of the states lies in shells that aren't named, such as most elements' outer s, or in no orbital, as between the atoms.", "These states are calculated without spin–orbit coupling, which would split Bi 6p and Tl 6p.", "The remaining notes are on the crystal's structure and ground state.", "Without spin–orbit coupling, the gap in r²SCAN+rVV10 of a compound of Pb, Bi or Po can be far wider than the real one, as it is in PbTe and Bi₂Te₃.", "With spin–orbit coupling a gap in r²SCAN+rVV10 is usually too narrow, so it needn't be nearer the real one than the gap without."], "structure": {"cell": {"a": 6.844, "b": 8.696, "c": 10.667, "alpha": 75.38, "beta": 72.25, "gamma": 73.34}, "sites": [["Tl", "2i", 0.0748, 0.165, 0.128], ["Bi", "2i", 0.318, 0.6292, 0.1637], ["Bi", "2i", 0.4215, 0.2538, 0.53], ["Cl", "2i", 0.0874, 0.2463, 0.8026], ["Cl", "2i", 0.1738, 0.3479, 0.3612], ["Cl", "2i", 0.2556, 0.4893, 0.9865], ["Cl", "2i", 0.2775, 0.8497, 0.326], ["Cl", "2i", 0.3027, 0.9467, 0.6231], ["Cl", "2i", 0.3595, 0.8708, 0.969], ["Cl", "2i", 0.3527, 0.5462, 0.6485]], "relaxed_in": "r²SCAN+rVV10", "starting_structure": "a calculated one from the Materials Project"}, "values": {"filled_shells": {"Tl 6s": {"electrons_per_atom": 2.0, "centre_eV": -2.53, "lower_mark_eV": -4.1, "upper_mark_eV": -0.3}, "Tl 6p": {"electrons_per_atom": 0.7, "centre_eV": null, "lower_mark_eV": null, "upper_mark_eV": -1.1}, "Bi 6s": {"electrons_per_atom": 2.0, "centre_eV": -8.91, "lower_mark_eV": -12.8, "upper_mark_eV": -2.1}, "Bi 6p": {"electrons_per_atom": 1.8, "centre_eV": null, "lower_mark_eV": null, "upper_mark_eV": -2.1}, "Cl 3p": {"electrons_per_atom": 5.4, "centre_eV": -1.65, "lower_mark_eV": -3.5, "upper_mark_eV": -0.5}}, "shares_within_0.3_eV_of_the_valence_band_top_percent": {"Cl 3p": 76, "Tl 6s": 17, "Bi 6s": 5, "Bi 6p": 1, "the rest": 1}, "shares_within_0.3_eV_of_the_conduction_band_bottom_percent": {"Bi 6p": 66, "Cl 3p": 18, "Tl 6p": 3, "Bi 6s": 1, "the rest": 12}, "shares_of_the_highest_filled_state_percent": {"Cl 3p": 73, "Tl 6s": 21, "Bi 6s": 5, "the rest": 1}, "shares_of_the_lowest_empty_state_percent": {"Bi 6p": 67, "Cl 3p": 18, "Tl 6p": 1, "Bi 6s": 1, "Tl 6s": 1, "the rest": 13}}, "ground_state": {"method": "r²SCAN+rVV10", "program": "our DFT code", "energy_above_hull_meV_per_atom": 0, "magnetic_order": "none"}, "notes_on_the_results": {"notes": ["Part of Tl 6p lies far down, among the s bands, which pull its lower mark down to −14.5 eV, and can pull its centre too, which comes out at −4.99 eV, so neither is given as a value.", "Part of Bi 6p lies far down, among the s bands, which pull its lower mark down to −14.1 eV, and can pull its centre too, which comes out at −4.49 eV, so neither is given as a value."]}, "run_times": {"this_property": ["Our DFT code, r²SCAN+rVV10 single point with density of states (20 atoms, 36 k-points, 378-point k-mesh for the density of states): 79 s on 16 vCPUs (AMD EPYC)."]}}